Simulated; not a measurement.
{"formula": "KPO3", "space_group": "P2_1/c", "property": "point defect", "of": {"defect": "Ba on K's site", "site": ["K", "4e", 0.3056, 0.744, 0.9002]}, "method": {"name": "r²SCAN supercell at one k-point, searched from several starting structures in PBEsol, corrected for its size, and set against HSE06's band edges", "program": "VASP 6.6.1, with our DFT code for the band edges and the permittivity, and pydefect 0.10.1 for the correction"}, "notes": ["This Ba has its usual valence at a charge of +1, so at −1 the last electrons may be trapped on the host's atoms beside it. Only the nearest neighbours are listed, so longer bonds may be left out. HSE06 often makes so wide a gap too narrow, by a few tenths of an eV or, in the widest, by over 2 eV, so levels may lie further from one edge or both than is given, and one just inside the true gap may be missed. The edges' error also passes into the formation energies of charged states, and of those with a shallow or localised carrier.", "The remaining notes are on the crystal's structure and ground state.", "The gap in r²SCAN is typically 20 to 30% too narrow, by our tests."], "caution": "Some of these results are doubtful; see the notes after them.", "structure": {"cell": {"a": 7.371, "b": 11.976, "c": 11.913, "beta": 114.96}, "sites": [["K", "4e", 0.0746, 0.1425, 0.4198], ["K", "4e", 0.2282, 0.082, 0.8784], ["K", "4e", 0.3056, 0.744, 0.9002], ["P", "4e", 0.2495, 0.171, 0.1769], ["P", "4e", 0.2825, 0.5715, 0.6541], ["P", "4e", 0.3914, 0.5549, 0.1638], ["O", "4e", 0.1037, 0.2379, 0.2045], ["O", "4e", 0.1526, 0.6617, 0.6644], ["O", "4e", 0.1614, 0.045, 0.1437], ["O", "4e", 0.2727, 0.5484, 0.0278], ["O", "4e", 0.2846, 0.5737, 0.2439], ["O", "4e", 0.3175, 0.2096, 0.0824], ["O", "4e", 0.36, 0.5768, 0.5576], ["O", "4e", 0.439, 0.1505, 0.3094], ["O", "4e", 0.4678, 0.5553, 0.79]], "relaxed_in": "r²SCAN", "starting_structure": "a measured one from the Crystallography Open Database"}, "values": {"host_band_gap_eV": 7.04, "stable_charges": [1, -1], "transition_levels": [{"charges": "+1/-1", "above_valence_band_eV": 5.38, "below_conduction_band_eV": 1.66}], "formation_energy_with_fermi_level_at_valence_band_top_eV": {"+1": -3.39, "0": 2.49, "-1": 7.36}, "formation_energy_with_fermi_level_in_mid_gap_eV": 0.13, "growth_for_these_energies": {"favours_the_defect": "most", "chemical_potentials_from_elements_at_0_K_eV": {"Ba": -4.74, "K": -2.06}, "in_equilibrium_with": ["solid K₅P₃O₁₀ (structure by analogy)", "solid KP₁₅ from the Materials Project", "solid Ba₂P₂O₇ from the Materials Project"]}}, "ground_state": {"method": "r²SCAN", "program": "our DFT code", "energy_above_hull_meV_per_atom": 0, "magnetic_order": "none"}, "notes_on_the_results": {"notes": ["Charges from +1 to −1 were calculated, in a supercell of 120 atoms whose images lie 11.9 Å apart. There, at one mean-value k-point, away from Γ, VASP relaxed 13 defect structures with PBEsol, and then, with r²SCAN, the best at each charge that the defect held. A relaxation stops, often at its first step in the second functional, once it is predicted to gain under 4 meV more in the first or 8 meV in the second, and that gain is counted. One that runs out of steps may have up to 50 meV left. The size correction (after Kumagai and Oba) uses a static permittivity of 4.8 to 5.5 by axis. Of three sites it is on the one that is lowest at a charge of +1, by 0.19 and 0.34 eV in PBEsol. Its other charges were started only there, and on another site its levels may differ.", "Aligned by the mean electrostatic potential, HSE06's valence-band top lies 0.84 eV below r²SCAN's, and its conduction-band bottom 0.29 eV above r²SCAN's, whose gap is 5.90 eV with the supercell's settings. Unless it is said below, a deep level stays put while those edges move, so its depth changes by that edge's shift.", "The level (+1/−1) takes more than one electron at once (negative U), and there the charge 0 lies 0.50 eV higher.", "At a charge of +1, it has 8 O at 2.68 to 3.25 Å, where K had 8 O at 2.73 to 3.36 Å. At a charge of −1, it has 6 O at 2.59 to 2.94 Å and 1 P at 3.14 Å, where K had 7 O at 2.73 to 3.10 Å (of which 1 O is now 3.66 Å away), and lies 0.3 Å off the site, and 2 O atoms have moved 1.1 to 1.2 Å off their sites.", "At a charge of −1 the extra electrons spread widely from each of the search's usual starting structures that settled in PBEsol, whose conduction band lies too low. So four distorted starting structures were relaxed again at a k-point where that band lies 0.63 eV higher. The lowest structure that kept those electrons localised was relaxed in r²SCAN at the usual k-point, and kept them there too.", "O₂ is taken as no richer than at 1000 K and 1 bar, and all else is at 0 K. With the Fermi level less than 3.39 eV above the valence-band top its energy is below zero, so it would form until it had pushed the Fermi level back.", "Another form of this crystal is 5 meV per atom lower, so this one may be unstable to a distortion that this supercell can't hold."], "on_the_method": {"known_error": "Twenty donors' levels were 0.15 eV from measured ones on average, but the seven deeper than 0.1 eV were 0.4 off and the worst 1.4; formation energies were 0.5 eV off for Schottky and Frenkel pairs, nearly all in halides, and a like calculation of neutral oxygen vacancies was 0.8 eV off."}}, "run_times": {"this_property": ["Our DFT code, r²SCAN single point (60 atoms, 12 k-points): 10 s on 16 vCPUs (Intel Xeon).", "Our DFT code, HSE06 single point with band energies (60 atoms, 6 k-points, bands at 1 k-point): 5.4 min on 32 vCPUs (AMD EPYC).", "Our DFT code, r²SCAN single point with band energies (60 atoms, 24 k-points, bands at 4 k-points): 31 s on 16 vCPUs (Intel Xeon).", "Our DFT code, r²SCAN DFPT Γ-point phonons, permittivity and Born charges with their ground state (60 atoms, 12 k-points, further k-points of its own for the field's response): 4.8 min on 16 vCPUs (Intel Xeon).", "pydefect, finite-size charge corrections, 13 runs: 2 to 4 s each on 4 vCPUs, summing to 35 s.", "Its runs, timed or not, include those on the perfect crystal, and any on an element, but not those behind its hull of competing phases."]}}